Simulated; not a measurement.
{"formula": "NiB", "space_group": "Cmcm", "property": "Raman spectrum", "method": {"name": "harmonic modes at Γ, from force constants by perturbation theory in r²SCAN", "program": "The DFT code, with our own scripts for the modes and their symmetries", "known_error": "In our tests on 8 metals, half of 23 measured Raman lines were met within 2.1%, but three were 13 to 15% off."}, "notes": ["Only a few kinds of bond are examined in naming a mode's motion, so it may also stretch others.", "The lines' areas aren't calculated.", "The k-points can move a metal's low modes far: in our tests a denser mesh raised one by half in one metal, and made a large imaginary one real in another."], "caution": "Some of these results are doubtful; see the notes after them.", "values": {"lines_allowed_by_symmetry": 6, "strongest_line_cm-1": null, "strongest_line_percent_of_area": null, "strongest_line_efficiency_1e-9_per_cm_per_sr": null, "total_efficiency_1e-9_per_cm_per_sr": null, "lines": [{"frequency_cm-1": 204, "symmetry": "B3g", "kinetic_energy_and_motion": "Ni 99%"}, {"frequency_cm-1": 248, "symmetry": "B1g", "kinetic_energy_and_motion": "Ni 100%"}, {"frequency_cm-1": 294, "symmetry": "Ag", "kinetic_energy_and_motion": "Ni 99%"}, {"frequency_cm-1": 501, "symmetry": "B1g", "kinetic_energy_and_motion": "B 100%"}, {"frequency_cm-1": 658, "symmetry": "Ag", "kinetic_energy_and_motion": "B 99%; stretches B–B"}, {"frequency_cm-1": 794, "symmetry": "B3g", "kinetic_energy_and_motion": "B 99%; stretches B–B"}], "optical_modes_by_where_symmetry_allows_them": {"Raman": "2Ag + 2B1g + 2B3g", "infrared": "B1u + B2u + B3u"}}, "structure": {"cell": {"a": 2.917, "b": 7.308, "c": 2.964}, "sites": [["Ni", "4c", 0, 0.1467, 0.25], ["B", "4c", 0, 0.432, 0.25]], "relaxed_in": "r²SCAN", "starting_structure": "a measured one from the Crystallography Open Database"}, "ground_state": {"method": "r²SCAN", "program": "dft", "energy_above_hull_meV_per_atom": 2, "magnetic_order": "none"}, "notes_on_the_results": {"notes": ["In r²SCAN the crystal has no gap, so any laser would be in resonance.", "A separate calculation of its harmonic spectrum, by frozen waves, found no imaginary mode at its own wavevectors."]}, "run_times": {"this_property": ["r²SCAN DFPT Γ-point phonons with their ground state (4 atoms, 6,318 k-points): 4.0 min on 16 vCPUs (AMD EPYC)."]}}